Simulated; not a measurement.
{"formula": "CaTiWO6", "space_group": "P-31c", "property": "orbital make-up of the electronic states", "method": {"name": "r²SCAN, with Löwdin's projections of the states", "program": "our DFT code", "known_error": "In our tests on 61 crystals, our DFT code and VASP agreed within 0.05 eV on a centre and 1 point on a share nine times in ten, but another choice of orbitals often changes a share by 10 to 60% of itself, and typically moves a centre by 0.1 eV, or by 0.3 for an early metal's d and 0.7 for a metal's p."}, "notes": ["Our DFT code projects the states on free atoms' orbitals, made orthogonal by Löwdin's method, and our own script averages over energy, so counts and shares are approximate.", "A shell's centre is the mean energy of the middle 80% of its filled states, over all its element's atoms, and its marks are the means around their 10% and 90% points. Its count includes its share of the bonds, so a formally empty shell has one too.", "What a shell has below the lowest energy that is counted, as in the 2s bands of N, O and F, is left out, so its count can be short.", "Energies are from the valence-band top, and states are counted down to −12 eV. A shell may have gaps between its marks, so its centre is a mean and needn't be a level. Weight in a distant band can pull a mark far out, and the centre too.", "The shares of the highest filled and the lowest empty state are means over any states that are degenerate with them. Those within 0.3 eV can differ, since a flatter band nearby can outweigh that state.", "The rest of the states lies in shells that aren't named, such as most elements' outer s, or in no orbital, as between the atoms. Most metals' empty p shells aren't projected on, so their neighbours' counts and shares take in part of that weight.", "The empty d shell of Ca is projected on for the shares, and not for the counts.", "The d shell of Ca is wide enough to take in part of the neighbours' states, so its weight in the filled states can be too high.", "These states are calculated without spin–orbit coupling, which would split W 5d.", "The remaining notes are on the crystal's structure and ground state.", "In a wide-gap oxide of Ti, V, Nb, Ta, Mo or W, the gap in r²SCAN is typically 0 to 15% below the measured edge of absorption, by our tests."], "structure": {"cell": {"a": 5.125, "c": 9.985}, "sites": [["Ca", "2b", 0, 0, 0], ["Ti", "2c", "1/3", "2/3", 0.25], ["W", "2d", "2/3", "1/3", 0.25], ["O", "12i", 0.0057, 0.3752, 0.6435]], "relaxed_in": "r²SCAN", "starting_structure": "a calculated one from the Alexandria database"}, "values": {"filled_shells": {"Ti 3d": {"electrons_per_atom": 1.9, "centre_eV": -2.9, "lower_mark_eV": -4.5, "upper_mark_eV": -1.1}, "W 5d": {"electrons_per_atom": 3.0, "centre_eV": -4.08, "lower_mark_eV": -4.6, "upper_mark_eV": -2.4}, "O 2p": {"electrons_per_atom": 4.9, "centre_eV": -1.98, "lower_mark_eV": -4.3, "upper_mark_eV": -0.3}}, "shares_within_0.3_eV_of_the_valence_band_top_percent": {"O 2p": 96, "Ti 3d": 1, "Ca 3d": 1, "W 5d": 1, "the rest": 1}, "shares_within_0.3_eV_of_the_conduction_band_bottom_percent": {"Ti 3d": 46, "W 5d": 34, "O 2p": 17, "Ca 3d": 1, "the rest": 2}, "shares_of_the_highest_filled_state_percent": {"O 2p": 98, "the rest": 1}, "shares_of_the_lowest_empty_state_percent": {"Ti 3d": 45, "W 5d": 37, "O 2p": 13, "Ca 3d": 2, "the rest": 3}}, "ground_state": {"method": "r²SCAN", "program": "our DFT code", "energy_above_hull_meV_per_atom": 52, "magnetic_order": "none"}, "run_times": {"this_property": ["Our DFT code, r²SCAN single point with density of states, 2 runs (18 atoms, 108 k-points, 1,014-point k-mesh for the density of states): 15 to 17 s each on 16 vCPUs (AMD EPYC).", "Of these, the runs added for the analysis of the shells (methods run: r²SCAN) used 4.5 vCPU-minutes.", "Of these, the runs added for the analysis of the band edges (methods run: r²SCAN) used 4.0 vCPU-minutes.", "A calculation may also rest on runs that weren't added for it."]}}